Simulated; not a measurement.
{"film": "Ni2Al3", "face": "Ni₂Al₃(10-11)", "precursor": "Ni(iPr-amd)2", "co_reactants": ["Al(CH3)3", "H2"], "abbreviations": {"HiPr-amd": "N,N'-diisopropylacetamidine, C8H18N2", "iPr-amd": "N,N'-diisopropylacetamidinate, C8H17N2"}, "about": "A calculated cycle of thermal atomic layer deposition (ALD), in growth on one face of the film itself, so it says nothing of nucleation on another material. Its values are calculated, and use a measurement only where they say so. The precursor and the process may never have been tried, and volatility wasn't calculated. * marks an adsorbed species, (g) a gas and (s) a solid. Formulas show which atoms are joined, and no multiple bonds.", "caveat": "In rev-vdW-DF2's tests of this slab with Cl, CO and an adatom, a finer k-mesh than the energies' moved an energy of adsorption by up to 0.01 eV (0.9%), a wider cell (where the site was the same) by 0.01 eV (0.9%), and more held layers by 0.04 eV (2.9%), where the percentages are of those energies' mean size.", "series": ["Thermal ALD on Ni₂Al₃(10-11) with Al(CH3)3 and then H2, in which the metal's precursor changes", "Thermal ALD on Ni₂Al₃(10-11) from Ni(iPr-amd)2, in which the co-reactant changes", "Thermal ALD from Ni(iPr-amd)2 and Al(CH3)3 and then H2, in which the film or its face changes"], "conditions": "Ni(iPr-amd)2 at 10 Pa for 2 s, then Al(CH3)3 at 100 Pa for 10 s, then H2 at 100 Pa for 10 s, each followed by 5 s in vacuum. Single Al(CH3)3 units are in equilibrium with larger molecules, which are taken to land as such units with no barrier.", "method": {"slab": "The slab was cut from the crystal at rev-vdW-DF2's lattice (a = 4.023, c = 4.895 Å), and is 8.5 Å thick, with its lowest 56% of atoms held and Al outermost. In rev-vdW-DF2 it had the lowest surface energy of 27 endings of 9 low-index faces that aren't polar, each in its smallest cell, at chemical potentials midway between those of the film's equilibria with its two neighbouring solids.", "dft": "Plane-wave PAW DFT in our DFT code. Each adsorbed fragment and each step was calculated alone on a slab about 11 to 14 Å wide. Learned potentials proposed poses and paths, and rev-vdW-DF2 gave the structures and the adsorbates' harmonic vibrations. r²SCAN+rVV10, optB88-vdW and RPBE are single points on those. optB88-vdW is close kin to rev-vdW-DF2, so their agreement shows little. RPBE has no dispersion, and can leave a molecule unbound on those structures, which acts as a false barrier to its landing, so its kinetics means little for bulky precursors.", "network": "The steps were listed by rule: the loss of each ligand, the scissions of small fragments, chosen transfers of H and of ligands, and the ways to volatile products. A step outside that list may be faster. A metal complex or silane that any of our cycles doses is taken only in the pose in which it lands, even where a step makes it on the face. Some have a form that is lower by 0.2 to about 2 eV, so such a step can be far too slow. A larger ligand breaks down only by the one or two routes that a rough search with the learned potential PET-MAD found easiest, and takes H in one order. That choice matters: for one Ru precursor, adding other cycles' carbon fragments cut the growth 7 to 600 times, and the precursor's own deposition thousands of times. The co-reactant by itself runs on all this cycle's steps, which depend on the precursor's ligands, so its own deposit, and whether growth counts as self-limited, can differ greatly between cycles on one face.", "rates": "Harmonic transition-state theory, on the adsorbates' own modes less a saddle's lowest, with those under 50 cm⁻¹ raised to that, and ideal gases with their full entropy. There's no tunnelling, and equivalent paths count once. Diffusion and a molecule's landing in its adsorbed state are assumed to have no barrier. An atom joins or leaves a solid, with no barrier, as a bare adatom. On a flat face a lone one usually lies well above the solid, so the last ligand may leave more easily at a real step or island. A metal atom can also do so with one of the face's O, as at a kink, and in a further run with one halogen. Either can give etching, which may or may not be real. Where DFT's layers of a compound film's own elements, or of Al or Zn, gather into islands, atoms also pass straight between those and the solids, which can speed etching as well as growth, though a step's values are a lone adatom's. Other atoms first have to leave theirs.", "simulation": "Our own mean-field rate equations, with 15 sites a nm² and nothing fitted to measurements, ran from the clean face for up to 100 cycles. Residues can go on building up for thousands, so even a growth that isn't marked as still changing may later fall, or stop. By-products never return, one with a metal, Si or B but no C or H leaves no faster than its vapour pressure in that functional allows (where it isn't also a reactant, and the calculated solids and 100 Pa of O2 can make it up; RPBE's is often many powers of ten above the others', and can give false etching), and the face keeps its structure. In a cycle, residues stay on top and block the face, and a solid that their chemical potentials favour is only noted. The precursor was also run by itself, on the steps that all its cycles on this face share, and once more with its metal's carbides, nitrides, oxides and phosphides free to grow and one atomic layer of the film within reach. Any carbon of its own can also become graphite, with no barrier, in a third such run, and in no other. In those three its own O, and its N except on a nitride, are crowded as its other fragments are. No other solid has a surface of its own, so the model can miss the growth of an oxide that ends a real window. The cycles ended sooner only where they repeated exactly, or were very slow to integrate. Any others are marked as still changing if their deposit varied by over 5% plus 0.005 atoms a nm² in the last 30, unless they swing. A swing's mean can depend on the time steps. The metal and each calculated compound of the film's two elements can grow, with no barrier to nucleation or to mixing, though a bare metal atom reaches a compound only through its pure solid, and one atomic layer of the earlier film can react in each cycle, or in the whole of a reactant's run by itself. Many windows rest on that depth. Bare foreign adatoms that are under 1e-20 a site name no solid, unless the face also holds islands of them, or bare carbon chains.", "crowding": "A fragment's binding weakens as in DFT's layers of it, or of one with the same two or more atoms other than H, and steeply beyond the densest, which a small cell can make too sharp for a large ligand. Any other, and NH3, is raised by the layer's spreading pressure times its van der Waals footprint, and if it's volatile by at most its binding. Any attraction in DFT's layers is left out, unless single atoms gather into islands. A gas with a calculated vapour pressure counts as volatile above 1e-4 Pa, a sharp switch that can itself start or stop the growth. Only this cycle's own layers lend their curves, so another cycle on this face may crowd the same fragment differently. A molecule that may lie on top of the layer takes almost no room, so one that evaporates slowly can pile up past a layer. A metal complex's saddle is raised as its reactants are, and any other by the mean of its two sides. There are no hydrogen bonds between unlike species, so NH3 and H2O are hindered too much. In 5678 of our rev-vdW-DF2 calculations of a fragment or a saddle in a layer of another, made after this rule was chosen, the mean rise was 0.52 eV, and 0.80 eV by this rule, whose mean error was 0.50 eV (77% of the rises' mean size). 40% of those layers were of O, CO, Cl or F, and 75% on pure metals. A full layer can jam, since a step's products need their whole size in it, which can give a false lack of growth. Growth can be very sensitive to those sizes: making one residue 7% smaller cut one cycle's a hundredfold, and giving fragments that differ only in H their own sizes, in place of one, moved some onsets by over 200 K, in several functionals alike. The model also assumes that H crowds only H, that bare metal atoms crowd only each other, that a co-reactant's own O, N, halogen, Si, B, Al or Zn species crowd only each other (but for O beside a halide or oxide precursor), and that all the rest crowd each other. In DFT's layers those groups do crowd each other. The assumption stands in for a real layer's defects and for reactions on top of it, so the groups' amounts can add up to more than a real face holds. One further run has a single group. Where a layer was calculated in two cells, and its lone fragment binds more strongly in the wider one than in the narrower, that gain is left out, as is any smaller repulsion."}, "checks_against_measurements": ["This model missed our pass mark against published processes (70% of each outcome right, and temperatures within 50 K, better than guessing their median and 75% in order). So did an earlier version, whose cases guided its changes. It ran at its own doses, on flat faces, and is fitted to no case, but wasn't built blind to any. Growth counted, self-limited or not, at any temperature that the paper tried, unless one foreign solid stayed favoured. The figures are rev-vdW-DF2's. Its new cases are too few for a pass. Of 6 processes that grew the metal, it grew it in 3, but all of those are just old cases with one more dose. In 6 that grew an oxide or a nitride, it grew no metal, but nothing else either. For 7 precursors, its temperatures of decomposition were a mean 219 K from the published ones (42% of the absolute temperature; +162 K with its sign), or 120 K (23%; +40 K) if their carbon can become graphite, against 85 K for guessing their median. Many of the published ones are only upper bounds, and one is disputed. On the old cases, which are no test of the changes, it grew the metal in 19 of the 24 that did (RPBE in 4, and rev-vdW-DF2 in 2 if every adsorbate crowds every other), and wrongly in 3 of the 11 that didn't. It was off by 78 K (16%; +58 K) in 18 lowest reported temperatures of growth, against 47 K for guessing, and by 267 K (50%; +255 K) in 8 of decomposition, or 126 K (24%; +37 K) with graphite, against 86 K. Temperatures outside 50 to 650 °C count as those ends, and without graphite 9 of the 15 precursors didn't decompose below 650 °C. Most of the processes that grew the metal burn the ligands of Ru, Rh or Ir, and none confirms the model's growth from a chloride, or of a silicide or an aluminide.", "The model also missed our pass mark on published processes for Co, Cu, Ni, Pt, W and four nitrides, with no silicide or aluminide among them. They were listed beforehand, but the model was then changed after runs on closely related cycles, and a few weren't calculated. In rev-vdW-DF2 it grew the metal in 13 of 15 that did (7 if every adsorbate crowds every other, and 4 in RPBE), though two of those were only a Cu precursor's own decomposition. The count stayed at 13 until more of nitrogen's steps were added, which made it 14, but that came after these results had been seen, so the gain is no test. It grew the metal in just 2 of 12 more that had been set aside as poorer tests. It grew a conducting nitride in 2 of 10 that did, and only from 450 °C. Of 28 that gave an oxide, another nitride or nothing, it wrongly grew the conductor in 11 (4 with that crowding), and nothing in 14. With O₂ or O₃ as the only co-reactant, all 12 processes of Co, Cu, Ni and W really gave oxides, but it gave the metal in 7. It was off by a mean 122 K (23% of the absolute temperature; +89 K with its sign) in 11 lowest reported temperatures of growth, most of all on the nitrides, against 79 K for guessing their median. In 11 temperatures of decomposition, many only bounds and none on Cu or Ni, it was off by 264 K (51%; +264 K), or 135 K (26%; +84 K) with graphite, against 66 K. Those figures count as 650 °C the 2 that didn't grow below that, and the 7 that didn't decompose (1 with graphite).", "Against the tabulated enthalpies of 26 whole reactions of 12 precursors (halides, carbonyls and RuO₄), for each molecule of precursor, the mean absolute error was 1.57 eV (47% of the mean size) in rev-vdW-DF2, 1.59 (47%) in r²SCAN+rVV10, 1.94 (57%) in optB88-vdW and 1.76 (52%) in RPBE. Every one was too far uphill in every method, so the methods' spread doesn't show this error. VASP repeated three of them in all but RPBE, and was a further 0.05 to 0.36 eV uphill (2% to 13% of the error). In rev-vdW-DF2, 93 differences between them of over 0.3 eV (5.1 on average) were 15% off, and 95% had the right sign. So rev-vdW-DF2 missed our pass mark (0.5 eV and 15%). For 3 that burn two precursors' ligands, the mean absolute error was 5.53 eV (8.9% of the mean size) in rev-vdW-DF2, 4.46 (7.1%) in r²SCAN+rVV10, 5.67 (9.1%) in optB88-vdW and 4.88 (7.8%) in RPBE. So rev-vdW-DF2 missed our pass mark (the same).", "Against 15 barriers of small molecules on Ru, Rh, Ir and NiAl, derived from measurements (three are those of functionals that match molecular beams, one of them RPBE), the mean absolute error was 0.41 eV (46% of the mean size) in rev-vdW-DF2, 0.50 (55%) in r²SCAN+rVV10, 0.35 (39%) in optB88-vdW and 0.16 (18%) in RPBE. On average rev-vdW-DF2 put the 7 from the gas 0.56 eV (77%) too low, the 5 splittings on the surface 0.29 eV (31%) too low and the 3 recombinations 0.28 eV (22%) too high. In rev-vdW-DF2, 29 differences between them of over 0.2 eV (0.87 on average) were 58% off, and 86% had the right sign. So rev-vdW-DF2 missed our pass mark (0.2 eV and 25%, with differences under 50% off and 85% right in sign). RPBE met it. Trends between faces are barely tested. No measured case had a halogen, a precursor or a large ligand, or was on Mo or a silicide.", "Against 9 binding energies of H, O and small molecules on Ru, Rh and Ir, derived from measurements, the mean absolute error was 0.33 eV (29% of the mean size) in rev-vdW-DF2, 0.49 (43%) in r²SCAN+rVV10, 0.33 (29%) in optB88-vdW and 0.29 (25%) in RPBE. In rev-vdW-DF2, all of them were too strong. RPBE's error is mostly that of NH₃ and two alkanes, which it binds too weakly or not at all. In rev-vdW-DF2, 7 differences between them of over 0.2 eV (0.61 on average) were 25% off, and 100% had the right sign. So rev-vdW-DF2 missed our pass mark (0.2 eV and 25%, with differences under 50% off and 85% right in sign). Trends between faces are barely tested. No measured case had a halogen, a precursor or a large ligand, or was on Mo or a compound."], "this_network": {"fragments": 72, "steps": {"with a saddle": 108, "with no saddle on their lowest proposed path": 1}, "layers": 15}, "how_steps_are_given": "Each functional's list is the reaction energy and the barrier (electronic, in eV), and log10 of the rate constant per second at 200, 300 and 400 °C. All are for the bare face, and count from reactants that lie apart, so crowding changes them. A rate is the constant times each reactant's coverage, and a landing's is for one site at its dose's pressure. The bonds and the prefactor are rev-vdW-DF2's, and the prefactor goes with the electronic barrier at 300 °C. The lists of fastest steps rank only scissions, chosen transfers and desorption, and not additions or most other reverse steps, which may be faster.", "cycle": {"simulation": "rev-vdW-DF2's at 375 °C", "outcome": "growth, with solid C favoured; the co-reactant by itself, from the clean face, goes on depositing its own metal", "its last cycle's balance for each Ni atom, to two figures, without traces but with side reactions, which an endless supply of gas can make huge": "Ni(iPr-amd)2(g) + 6.8 Al(CH3)3(g) + 1.2 H2(g) → 0.38 Ni2Al3(s) + 0.018 Ni3Al4(s) + 0.2 NiAl3(s) + 1.9 Al(iPr-amd)(CH3)2(g) + 3 AlH(CH3)2(g) + 0.053 CH3CH(CH3)NCHCH3(g) + 0.1 CH3CCH(g) + 0.066 C2H2(g) + 0.059 HCN(g) + 9.9 CH3(g) + 0.085 CH4(g)", "route": "One closed route along that cycle's net flows, for one unit of Ni2Al3. Others run beside it, so its net reaction needn't be the balance. On balance this route takes up no H2.", "net": {"reaction": "2 Ni(iPr-amd)2(g) + 7 Al(CH3)3(g) → Ni2Al3(s) + 4 Al(iPr-amd)(CH3)2(g) + 13 CH3(g)", "electronic energy, and free energy at 200, 300 and 400 °C with each gas at 1 bar, in eV": {"rev-vdW-DF2": [11.51, 5.66, 4.65, 3.66], "r²SCAN+rVV10": [9.0, 3.15, 2.14, 1.15], "optB88-vdW": [11.43, 5.58, 4.58, 3.58], "RPBE": [10.46, 4.61, 3.6, 2.61]}, "agreement": "The functionals agree on the sign at 300 °C, where they differ by up to 2.51 eV, or 67% of its mean size.", "by_other_methods": {"about": "Enthalpy at 298 K, partly from measurement. The gases and the solid's free atoms are in each method, in Gaussians, with rev-vdW-DF2's vibrations. The atoms condense by their elements' measured enthalpies of sublimation (CRC Handbook, 2000), and a compound forms from its elements in rev-vdW-DF2. It has no spin–orbit coupling, whose lowering of a heavy atom would put deposition further downhill. No rate or simulation uses it. Against the tabulated enthalpies of 12 reductions of gaseous halides and oxides by H₂, the mean absolute error was 0.46 eV (20% of the mean size) in ωB97M-V, 0.55 (23%) in ωB97M(2) and 0.35 (15%) in CCSD(T). So ωB97M-V missed our pass mark (0.5 eV and 15%). On the 26 reactions by which the slabs' methods were checked, the mean absolute error was 0.72 eV (21% of the mean size) in ωB97M-V, 0.85 (25%) in ωB97M(2) and 0.32 (9.4%) in CCSD(T). On the 3 that burn ligands, the mean absolute error was 1.68 eV (2.7% of the mean size) in ωB97M-V, 1.68 (2.7%) in ωB97M(2) and 0.32 (2.1%) in CCSD(T) (on the 1 that gave a value). No scored case had Rh or Ir. The double hybrid ωB97M(2) can break down on Ni and Co complexes: it gives 4.0 eV for Ni(CO)4 → Ni + 4 CO, over twice CCSD(T)'s 1.9. No scored case had Co.", "enthalpy_at_25_°C_eV": {"ωB97M-V": 10.72, "ωB97M(2)": 11.33}}}, "doses": [{"dose": "Ni(iPr-amd)2", "sum": "2 Ni(iPr-amd)2(g) + 7 Al* → Ni2Al3(s) + 4 Al(iPr-amd)*", "steps": [{"step": "Ni(iPr-amd)2(g) → Ni(iPr-amd)2*", "times": "2", "rev-vdW-DF2": [-5.19, 0.0, 3.6, 3.6, 3.6], "r²SCAN+rVV10": [-5.25, 0.0, 3.6, 3.6, 3.6], "optB88-vdW": [-5.4, 0.0, 3.6, 3.6, 3.6], "RPBE": [-2.07, 0.0, 3.6, 3.6, 3.6]}, {"step": "Ni(iPr-amd)2* → Ni(iPr-amd)* + iPr-amd*", "times": "2", "rev-vdW-DF2": [-1.27, 0.58, 7.4, 8.5, 9.3], "r²SCAN+rVV10": [-1.32, 0.67, 6.5, 7.7, 8.6], "optB88-vdW": [-1.24, 0.56, 7.6, 8.7, 9.4], "RPBE": [-1.87, 0.47, 8.6, 9.5, 10.1], "bonds_at_the_saddle": "Ni–N 2.77 Å", "log10_prefactor": 13.6}, {"step": "Ni(iPr-amd)* → Ni* + iPr-amd*", "times": "2", "rev-vdW-DF2": [-0.15, 2.2, 4.1, 5.4], "r²SCAN+rVV10": [-0.02, 1.27, -0.2, 2.1, 3.8], "optB88-vdW": [-0.18, 1.01, 2.6, 4.4, 5.7], "RPBE": [-0.37, 0.9, 3.8, 5.4, 6.5], "bonds_at_the_saddle": "Ni–N 4.30 Å", "log10_prefactor": 13.3}, {"step": "Ni* → Ni(s)", "times": "2", "reaction_energy_eV": {"rev-vdW-DF2": 0.06, "r²SCAN+rVV10": -0.2, "optB88-vdW": 0.13, "RPBE": 0.2}}, {"step": "Al* + iPr-amd* → Al(iPr-amd)*", "times": "4", "note": "Its top is the highest of several saddles.", "rev-vdW-DF2": [0.63, 1.46, -2.8, -0.1, 1.8], "r²SCAN+rVV10": [0.72, 1.67, -5.0, -1.9, 0.2], "optB88-vdW": [0.61, 1.49, -3.1, -0.3, 1.6], "RPBE": [1.14, 1.75, -5.8, -2.6, -0.3], "bonds_at_the_saddle": "Al–N 2.50 Å", "log10_prefactor": 12.8}, {"step": "1/3 Ni(s) + Al* → 1/3 NiAl3(s)", "times": "6", "reaction_energy_eV": {"rev-vdW-DF2": -0.47, "r²SCAN+rVV10": -0.54, "optB88-vdW": -0.41, "RPBE": -0.43}}, {"step": "2/3 NiAl3(s) → 1/3 Ni2Al3(s) + Al*", "times": "3", "reaction_energy_eV": {"rev-vdW-DF2": -0.01, "r²SCAN+rVV10": 0.03, "optB88-vdW": -0.1, "RPBE": -0.04}}]}, {"dose": "Al(CH3)3", "sum": "4 Al(iPr-amd)* + 7 Al(CH3)3(g) → 4 Al(iPr-amd)(CH3)2(g) + 7 Al* + 13 CH3(g)", "steps": [{"step": "Al(CH3)3(g) → Al(CH3)3*", "times": "7", "rev-vdW-DF2": [-1.17, 0.0, 5.0, 4.9, 4.9], "r²SCAN+rVV10": [-1.32, 0.0, 5.0, 4.9, 4.9], "optB88-vdW": [-1.18, 0.0, 5.0, 4.9, 4.9], "RPBE": [-0.38, 0.0, 3.7, 3.2, 2.9]}, {"step": "Al(CH3)3* → Al(CH3)2* + CH3*", "times": "7", "rev-vdW-DF2": [-0.58, 0.0, 12.8, 12.7, 12.7], "r²SCAN+rVV10": [-0.64, 0.02, 12.5, 12.5, 12.5], "optB88-vdW": [-0.58, 0.0, 12.8, 12.8, 12.8], "RPBE": [-0.65, 0.0, 12.9, 12.8, 12.8], "bonds_at_the_saddle": "Al–C 2.43 Å", "log10_prefactor": 12.7}, {"step": "Al(CH3)2* → Al(CH3)* + CH3*", "times": "7", "rev-vdW-DF2": [-0.64, 0.01, 12.8, 12.8, 12.8], "r²SCAN+rVV10": [-0.61, 0.06, 12.3, 12.4, 12.5], "optB88-vdW": [-0.7, 0.0, 12.9, 12.9, 12.9], "RPBE": [-0.75, 0.0, 12.8, 12.8, 12.9], "bonds_at_the_saddle": "Al–C 2.41 Å", "log10_prefactor": 12.9}, {"step": "Al(CH3)* → Al* + CH3*", "times": "7", "rev-vdW-DF2": [-0.22, 0.72, 4.6, 5.9, 6.8], "r²SCAN+rVV10": [-0.18, 0.81, 3.6, 5.1, 6.1], "optB88-vdW": [-0.22, 0.76, 4.2, 5.5, 6.5], "RPBE": [-0.11, 0.93, 2.4, 4.0, 5.2], "bonds_at_the_saddle": "Al–C 2.46 Å", "log10_prefactor": 12.2}, {"step": "Al(iPr-amd)* + CH3* → Al(iPr-amd)(CH3)*", "times": "4", "rev-vdW-DF2": [-0.35, 0.81, 5.3, 7.0, 8.1], "r²SCAN+rVV10": [-0.46, 0.83, 5.1, 6.8, 8.0], "optB88-vdW": [-0.37, 0.83, 5.1, 6.8, 8.0], "RPBE": [-0.3, 0.0, 13.0, 13.1, 13.1], "bonds_at_the_saddle": "Al–C 2.55 Å", "log10_prefactor": 14.1}, {"step": "Al(iPr-amd)(CH3)* + CH3* → Al(iPr-amd)(CH3)2*", "times": "4", "rev-vdW-DF2": [0.87, 1.53, -3.6, -0.7, 1.4], "r²SCAN+rVV10": [0.88, 1.56, -4.0, -1.0, 1.1], "optB88-vdW": [0.86, 1.59, -4.3, -1.2, 0.9], "RPBE": [1.04, 1.26, -0.8, 1.7, 3.4], "bonds_at_the_saddle": "Al–C 2.54 Å", "log10_prefactor": 12.8}, {"step": "Al(iPr-amd)(CH3)2* → Al(iPr-amd)(CH3)2(g)", "times": "4", "rev-vdW-DF2": [1.73, 1.73, 3.7, 6.8, 9.0], "r²SCAN+rVV10": [1.86, 1.86, 2.2, 5.6, 8.0], "optB88-vdW": [1.89, 1.89, 2.0, 5.4, 7.8], "RPBE": [-0.59, 0.0, 13.0, 13.1, 13.1], "log10_prefactor": 22.0}, {"step": "CH3* → CH3(g)", "times": "13", "rev-vdW-DF2": [2.63, 2.63, -11.2, -6.5, -3.3], "r²SCAN+rVV10": [2.53, 2.53, -10.2, -5.7, -2.6], "optB88-vdW": [2.64, 2.64, -11.3, -6.7, -3.4], "RPBE": [2.27, 2.27, -7.3, -3.3, -0.6], "log10_prefactor": 16.6}]}]}, "competing_reactions": {"fastest_steps_of_each_reactant_and_ligand": {"Ni(iPr-amd)2*": [{"step": "Ni(iPr-amd)2* → Ni(iPr-amd)* + iPr-amd*", "values": "as above"}, {"step": "Ni(iPr-amd)2* → Ni(CH3CH(CH3)NC(CH3)NC(CH3)CH3)(iPr-amd)* + H*", "rev-vdW-DF2": [-0.07, 1.53, -1.4, 1.2, 3.0], "r²SCAN+rVV10": [-0.11, 1.63, -2.5, 0.3, 2.2], "optB88-vdW": [-0.14, 1.53, -1.4, 1.1, 3.0], "RPBE": [-0.1, 1.53, -1.4, 1.2, 3.0], "bonds_at_the_saddle": "C–H 1.99 Å", "log10_prefactor": 14.6}, {"step": "Ni(iPr-amd)2* + H* → Ni(iPr-amd)* + HiPr-amd*", "rev-vdW-DF2": [-0.66, 1.76, -4.6, -1.4, 0.8], "r²SCAN+rVV10": [-0.71, 1.87, -5.8, -2.4, 0.0], "optB88-vdW": [-0.56, 1.85, -5.6, -2.2, 0.2], "RPBE": [-0.92, 1.63, -3.2, -0.2, 1.8], "bonds_at_the_saddle": "Ni–N 2.94 Å, N–H 1.52 Å", "log10_prefactor": 14.1}, {"step": "Ni(iPr-amd)2* → Ni(iPr-amd)2(g)", "rev-vdW-DF2": [5.19, 5.19, -32.3, -22.7, -16.0], "r²SCAN+rVV10": [5.25, 5.25, -32.9, -23.2, -16.4], "optB88-vdW": [5.4, 5.4, -34.5, -24.5, -17.6], "RPBE": [2.07, 2.07, 0.9, 4.7, 7.3], "log10_prefactor": 22.9}], "Al(CH3)3*": [{"step": "Al(CH3)3* → Al(CH3)2* + CH3*", "values": "as above"}, {"step": "Al(CH3)3* → Al(CH3)3(g)", "rev-vdW-DF2": [1.17, 1.17, 5.8, 7.8, 9.2], "r²SCAN+rVV10": [1.32, 1.32, 4.2, 6.5, 8.1], "optB88-vdW": [1.18, 1.18, 5.7, 7.8, 9.2], "RPBE": [0.38, 0.38, 13.0, 13.1, 13.1], "log10_prefactor": 18.1}], "H2*": [{"step": "H2* → H2(g)", "rev-vdW-DF2": [0.05, 0.05, 11.5, 11.4, 11.3], "r²SCAN+rVV10": [0.05, 0.05, 11.5, 11.4, 11.3], "optB88-vdW": [0.06, 0.06, 11.3, 11.3, 11.2], "RPBE": [-0.01, 0.0, 12.1, 11.9, 11.8], "log10_prefactor": 11.8}, {"step": "H2* → 2 H*", "rev-vdW-DF2": [-0.8, 0.24, 8.2, 8.4, 8.6], "r²SCAN+rVV10": [-0.92, 0.27, 7.9, 8.2, 8.4], "optB88-vdW": [-0.87, 0.26, 8.0, 8.3, 8.5], "RPBE": [-0.73, 0.32, 7.3, 7.7, 8.0], "bonds_at_the_saddle": "H–H 0.92 Å", "log10_prefactor": 10.6}], "iPr-amd*": [{"step": "iPr-amd* → CH3CH(CH3)NCCH3* + CH3CH(CH3)N*", "rev-vdW-DF2": [-0.87, 0.56, 7.3, 8.2, 8.8], "r²SCAN+rVV10": [-0.97, 0.57, 7.2, 8.1, 8.7], "optB88-vdW": [-0.95, 0.48, 8.2, 8.9, 9.4], "RPBE": [-0.47, 0.93, 3.4, 5.0, 6.1], "bonds_at_the_saddle": "C–N 2.02 Å", "log10_prefactor": 13.1}, {"step": "iPr-amd* → CH3CH(CH3)NC(CH3)NC(CH3)CH3* + H*", "rev-vdW-DF2": [-0.14, 1.07, 2.4, 4.0, 5.1], "r²SCAN+rVV10": [-0.11, 1.09, 2.1, 3.8, 4.9], "optB88-vdW": [-0.19, 1.06, 2.5, 4.1, 5.2], "RPBE": [0.08, 1.61, -3.4, -0.8, 1.1], "bonds_at_the_saddle": "C–H 1.65 Å", "log10_prefactor": 13.4}], "CH3*": [{"step": "CH3* → CH2* + H*", "rev-vdW-DF2": [-0.02, 1.44, -1.7, 0.7, 2.4], "r²SCAN+rVV10": [0.0, 1.56, -2.9, -0.3, 1.5], "optB88-vdW": [-0.07, 1.49, -2.2, 0.3, 2.1], "RPBE": [0.02, 1.5, -2.4, 0.2, 1.9], "bonds_at_the_saddle": "C–H 1.63 Å", "log10_prefactor": 13.4}, {"step": "CH3* → CH3(g)", "values": "as above"}]}, "the_precursor_alone": {"about": "One dose and purge of the precursor on the clean face at 400 °C, in rev-vdW-DF2's simulation.", "gases_given_off_less_taken_up_per_nm2": {"H2(g)": 7.9, "CH3CH(CH3)NCHCH3(g)": 3.3, "Ni(iPr-amd)2(g)": -2.1, "CH3CCH(g)": 1.1, "C2H2(g)": 0.5, "CH3CH(CH3)NC(CH3)NC(CH3)CH3(g)": 0.012}, "left_on_each_nm2": {"N*": 4.2, "CH2CC*": 2.9, "Al(iPr-amd)*": 0.49, "CH*": 0.078, "C2*": 0.066, "C*": 0.051}, "one_of_its_routes": "Ni2Al3(s) + Ni(iPr-amd)2(g) → 3 NiAl(s) + 2 CH3CH(CH3)NCHCH3(g) + 2 CH3CCH(g) + 2 H2(g) + 2 N*", "steps": [{"step": "Ni(iPr-amd)2(g) → Ni(iPr-amd)2*", "values": "as above"}, {"step": "Ni(iPr-amd)2* → Ni(iPr-amd)* + iPr-amd*", "values": "as above"}, {"step": "Ni(iPr-amd)* → Ni* + iPr-amd*", "values": "as above"}, {"step": "iPr-amd* → CH3CH(CH3)NCCH3* + CH3CH(CH3)N*", "times": "2", "values": "as above"}, {"step": "CH3CH(CH3)N* → CH3C(CH3)N* + H*", "times": "2", "rev-vdW-DF2": [0.11, 0.64, 7.5, 8.4, 9.1], "r²SCAN+rVV10": [0.1, 0.74, 6.4, 7.6, 8.4], "optB88-vdW": [0.08, 0.63, 7.6, 8.6, 9.2], "RPBE": [0.19, 0.56, 8.3, 9.1, 9.7], "bonds_at_the_saddle": "C–H 1.60 Å", "log10_prefactor": 14.1}, {"step": "CH3C(CH3)N* → CH3CCH3* + N*", "times": "2", "rev-vdW-DF2": [-0.82, 0.85, 5.6, 7.1, 8.1], "r²SCAN+rVV10": [-0.92, 0.75, 6.6, 7.9, 8.9], "optB88-vdW": [-0.91, 0.75, 6.5, 7.9, 8.8], "RPBE": [-0.93, 0.75, 6.6, 7.9, 8.9], "bonds_at_the_saddle": "C–N 2.47 Å", "log10_prefactor": 14.5}, {"step": "CH3CCH3* → CH3CCH2* + H*", "times": "2", "rev-vdW-DF2": [0.09, 1.07, 3.1, 4.9, 6.1], "r²SCAN+rVV10": [-0.04, 1.1, 2.8, 4.6, 5.9], "optB88-vdW": [0.06, 1.06, 3.2, 5.0, 6.2], "RPBE": [0.32, 1.17, 2.1, 4.0, 5.4], "bonds_at_the_saddle": "C–H 1.75 Å", "log10_prefactor": 14.3}, {"step": "CH3CCH2* → CH3CCH* + H*", "times": "2", "rev-vdW-DF2": [-0.38, 0.55, 8.3, 9.1, 9.8], "r²SCAN+rVV10": [-0.32, 0.6, 7.8, 8.8, 9.5], "optB88-vdW": [-0.46, 0.53, 8.5, 9.3, 9.9], "RPBE": [-0.36, 0.57, 8.1, 9.0, 9.7], "bonds_at_the_saddle": "C–H 1.75 Å", "log10_prefactor": 14.0}, {"step": "CH3CH(CH3)NCCH3* + H* → CH3CH(CH3)NCHCH3*", "times": "2", "rev-vdW-DF2": [-0.04, 0.47, 8.5, 9.4, 10.0], "r²SCAN+rVV10": [0.04, 0.56, 7.6, 8.6, 9.4], "optB88-vdW": [0.01, 0.51, 8.0, 9.0, 9.7], "RPBE": [-0.26, 0.21, 11.3, 11.7, 12.0], "bonds_at_the_saddle": "C–H 1.56 Å", "log10_prefactor": 13.5}, {"step": "CH3CH(CH3)NCHCH3* → CH3CH(CH3)NCHCH3(g)", "times": "2", "rev-vdW-DF2": [2.25, 2.25, -4.5, -0.5, 2.3], "r²SCAN+rVV10": [2.36, 2.36, -5.7, -1.4, 1.5], "optB88-vdW": [2.36, 2.36, -5.7, -1.5, 1.5], "RPBE": [1.06, 1.06, 8.1, 10.0, 11.2], "log10_prefactor": 19.3}, {"step": "CH3CCH* → CH3CCH(g)", "times": "2", "rev-vdW-DF2": [2.66, 2.66, -10.2, -5.4, -2.0], "r²SCAN+rVV10": [2.8, 2.8, -11.7, -6.6, -3.0], "optB88-vdW": [2.72, 2.72, -10.8, -5.9, -2.4], "RPBE": [1.87, 1.87, -1.8, 1.6, 3.9], "log10_prefactor": 18.0}, {"step": "2 H* → H2*", "times": "2", "rev-vdW-DF2": [0.8, 2.4, 4.2, 5.6], "r²SCAN+rVV10": [0.92, 1.19, 0.9, 3.0, 4.5], "optB88-vdW": [0.87, 1.13, 1.5, 3.5, 5.0], "RPBE": [0.73, 2.3, 4.2, 5.6], "bonds_at_the_saddle": "H–H 0.92 Å", "log10_prefactor": 13.4}, {"step": "H2* → H2(g)", "times": "2", "values": "as above"}, {"step": "Ni* → Ni(s)", "values": "as above"}, {"step": "Ni2Al3(s) → 2 NiAl(s) + Al*", "reaction_energy_eV": {"rev-vdW-DF2": 0.41, "r²SCAN+rVV10": 0.47, "optB88-vdW": 0.44, "RPBE": 0.33}}, {"step": "1/3 Ni(s) + Al* → 1/3 NiAl3(s)", "times": "3", "values": "as above"}, {"step": "1/2 NiAl3(s) → 1/2 NiAl(s) + Al*", "times": "2", "reaction_energy_eV": {"rev-vdW-DF2": 0.09, "r²SCAN+rVV10": 0.14, "optB88-vdW": 0.04, "RPBE": 0.05}}]}, "by_thermodynamics": {"about": "Each reactant's most favourable overall reaction by itself or with the film, whatever its rate, among the calculated solids and this network's gases, by rev-vdW-DF2's free energy at 300 °C.", "Ni(iPr-amd)2": {"reaction": "5 Ni2Al3(s) + Ni(iPr-amd)2(g) → 11 NiAl(s) + 4 AlN(s) + 15/2 C(s) + 17/2 CH4(g)", "electronic energy, and free energy at 200, 300 and 400 °C with each gas at 1 bar, in eV": {"rev-vdW-DF2": [-15.51, -20.81, -21.74, -22.65], "r²SCAN+rVV10": [-16.55, -21.85, -22.79, -23.7], "optB88-vdW": [-15.92, -21.22, -22.16, -23.06], "RPBE": [-14.46, -19.77, -20.7, -21.61]}, "agreement": "The functionals agree on the sign at 300 °C, where they differ by up to 2.09 eV, or 10% of its mean size."}, "Al(CH3)3": {"reaction": "Al(CH3)3(g) → 1/4 Al4C3(s) + 9/4 CH4(g)", "electronic energy, and free energy at 200, 300 and 400 °C with each gas at 1 bar, in eV": {"rev-vdW-DF2": [-1.58, -1.92, -1.98, -2.05], "r²SCAN+rVV10": [-1.71, -2.04, -2.11, -2.17], "optB88-vdW": [-1.54, -1.87, -1.94, -2.01], "RPBE": [-1.28, -1.62, -1.69, -1.75]}, "agreement": "The functionals agree on the sign at 300 °C, where they differ by up to 0.42 eV, or 22% of its mean size."}, "H2": "none"}, "decomposition_in_the_gas": {"method": "Single points in Gaussian bases in our DFT code, on PBE0-D3(BJ) structures, for the single steps that a search with the learned potential OrbMol-v2 found likeliest. Saddles have transition-state theory's rates, and bonds that break without one a ceiling, from rejoining at every collision. The rates are for 10 Pa of the vapour in 100 Pa of N2, and are forward ones alone, so less is lost where the products rejoin. Surfaces, chains and routes of several steps aren't counted, and can be far faster. Against 5 measured rates of silanes' and aluminium alkyls' eliminations at high pressure, the rates were off by a mean factor of 18.1 in ωB97M-V, 19.8 in PBE0-D3(BJ) and 86.0 in r²SCAN-D4. As free-energy barriers, in ωB97M-V, 8 differences between them of over 0.2 eV (0.68 on average) were 29% off, and 100% had the right sign. So ωB97M-V missed our pass mark (tenfold, with differences under 50% off and 85% right in sign). No transition metal's rate was checked, nor the slowing at low pressure. These rates aren't in the simulation.", "Ni(iPr-amd)2": {"no_result": "It isn't given here."}, "Al(CH3)3": {"fastest_at_400_°C": "Al(CH3)3 → Al(CH3)2 + CH3", "log10 of a ceiling on the calculated channels' forward rate per second at 200, 300 and 400 °C": {"ωB97M-V": [-21.6, -14.8, -9.9], "PBE0-D3(BJ)": [-18.9, -12.6, -8.1], "r²SCAN-D4": [-17.6, -11.4, -7.1], "ωB97M(2)": [-21.1, -14.3, -9.6], "CCSD(T)": [-20.3, -13.7, -9.0]}}, "H2": {"fastest_at_400_°C": "H2 → 2 H", "log10 of a ceiling on the calculated channels' forward rate per second at 200, 300 and 400 °C": {"ωB97M-V": [-39.8, -31.6, -25.8], "PBE0-D3(BJ)": [-38.0, -30.1, -24.5], "r²SCAN-D4": [-39.4, -31.3, -25.6], "ωB97M(2)": [-39.8, -31.6, -25.8], "CCSD(T)": [-40.2, -31.9, -26.1]}}}}, "simulated_growth": {"about": "Simulated every 25 °C. Growth is the metal's atoms a nm² in the last cycle, and counts from 0.15. It's unlimited, as in chemical vapour deposition, if it's over 30 or if a dose of the precursor by itself still deposits over a quarter as much after 200 to 1,900 s of it, on the shared steps, which lack any traps or routes that this cycle's add. That deposit may then still be changing, by tenfold or more. What one reactant deposits otherwise is named at about that share, and etching is a net loss of the metal. Such rates assume an endless supply of gas. Self-limited growth needn't be saturated, since the cycle may clear the residues that stop a reactant by itself. A window is where growth is self-limited, the metal's share of the deposit is within 9 at.% of the film's, the precursor doesn't go on depositing with its residues, and no foreign solid is named. One is named only if it's favoured at the end of every dose (in unlimited growth, of the precursor's), among the elements and the incomplete set of compounds, nearly all binary, that were calculated. The face also has to hold over one atom a nm² of each of its foreign elements, even if only in whole ligands, so a solid may be favoured within a window too. Of several, the one that gains most for each of its atoms is named, though another may be more stable. All four functionals put every checked deposition from a halide, a carbonyl or RuO4 too far uphill, by about half of its enthalpy's mean size, so a lack of growth, or etching, may be false even where they agree.", "doubt": "As the precursor lands, a ligand already lets go of much of its hold on the metal, so its binding includes that, and its first barriers aren't those of the whole molecule. Whether a search finds such a form is partly chance, and can make similar precursors' binding differ by over 2 eV. The precursor's carbon has no sink in the model's main runs, so any that stays shuts the face, and limits the growth by assumption. A lack of deposition by the precursor alone, or a window's upper end, is therefore no sign that it's stable. In the other limit, if its carbon can also become graphite with no barrier, which may be too easy, the precursor alone still stops up to 650 °C in rev-vdW-DF2. Other residues, or fragments that don't reach bare C, can still shut the face, so that is no sign of stability either. Near or below the simulated amounts of N*, DFT's layers rebuild the face or react, so their saturation is unsure, and a real face may go on reacting.", "rev-vdW-DF2": {"outcomes": {"50 to 125 °C": "no growth of Ni2Al3, with solid AlN favoured", "150 to 325 °C": "no growth of Ni2Al3, with solid C favoured", "350 °C": "no growth of Ni2Al3, with solid C favoured; the co-reactant by itself, from the clean face, goes on depositing its own metal", "375 °C": "growth, with solid C favoured; the co-reactant by itself, from the clean face, goes on depositing its own metal", "400 to 450 °C": "growth, off the film's composition, with solid AlN favoured; the co-reactant by itself, from the clean face, goes on depositing its own metal", "475 to 625 °C": "the cycles deposit an excess of the co-reactant's metal, off the film's composition, with solid AlN favoured; the co-reactant by itself, from the clean face, goes on depositing its own metal", "650 °C": "the cycles deposit an excess of the co-reactant's metal, with solid AlN favoured; the co-reactant by itself, from the clean face, goes on depositing its own metal"}, "°C": [100, 150, 200, 250, 300, 350, 400], "Ni in a cycle": [0, 0.006, 0, 0, 0, 0, 0.99], "Al in a cycle": [0, 0.0063, 0, 0, 0, 0, 3.1], "Ni from the precursor alone, with no sink for its carbon": [0, 0, 0, 0, 0.0052, 0.0091, 0.0053], "Ni from the precursor alone, if its residues can form solids, and its carbon graphite, with no barrier": [0, 0, 0, 0, 0.0071, 0.024, 0], "atoms from Al(CH3)3 alone, in one dose after a long exposure of the clean face": [0, 0, 0, 0, 0.019, 0.39, 3.5], "still_changing_in_the_last_cycle": "50 °C", "C left in broken ligands by its first dose": [8.8, 13, 9.3, 9.1, 8.9, 9.1, 9.0], "at_350_°C_where_the_cycles_give_no_growth": {"left_on_each_nm2": {"Al*": 5.7, "N*": 3.2, "CH*": 3.2, "Al(CH3)*": 0.99}, "most_limiting_step": "CH3* → CH2* + H*, in the dose and purge of Al(CH3)3. Its barrier on the bare face is 1.44 eV. Made ten times faster both ways, it raises the growth a few cycles later from 0.00032 to 0.21, the most of 4 tried that pile up no residue. Over the last 20 of 200 more cycles the mean growth is 0.38 with that haste, and 0.00036 without."}}, "r²SCAN+rVV10": {"outcomes": {"50 to 150 °C": "no growth of Ni2Al3, with solid AlN favoured", "175 °C": "no growth of Ni2Al3, with solid AlN favoured; a dose converts or removes nearly all of the main solid within reach, so the amounts may depend on that assumed depth", "200 to 250 °C": "no growth of Ni2Al3, with solid AlN favoured", "275 to 300 °C": "no growth of Ni2Al3, with solid AlN favoured; the co-reactant by itself, from the clean face, goes on depositing its own metal", "325 to 375 °C": "the cycles deposit an excess of the co-reactant's metal, with solid AlN favoured; the co-reactant by itself, from the clean face, goes on depositing its own metal", "400 °C": "the cycles deposit an excess of the co-reactant's metal, with solid C favoured; the co-reactant by itself, from the clean face, goes on depositing its own metal", "425 to 525 °C": "the cycles deposit an excess of the co-reactant's metal, off the film's composition, with solid C favoured; the co-reactant by itself, from the clean face, goes on depositing its own metal", "550 °C": "the cycles deposit an excess of the co-reactant's metal, with solid Al4C3 favoured; the co-reactant by itself, from the clean face, goes on depositing its own metal", "575 to 600 °C": "the cycles deposit an excess of the co-reactant's metal, with solid AlN favoured; the co-reactant by itself, from the clean face, goes on depositing its own metal", "625 to 650 °C": "the cycles deposit an excess of the co-reactant's metal, with solid Al4C3 favoured; the co-reactant by itself, from the clean face, goes on depositing its own metal"}, "°C": [100, 150, 200, 250, 300, 350, 400], "Ni in a cycle": [0.011, 0, 0, 0, 0, 0, 0], "Al in a cycle": [0.0076, 0, 0, 0.037, 0.76, 8.7, 69], "Ni from the precursor alone, with no sink for its carbon": [0, 0.013, 0, 0, 0, 0, 0], "Ni from the precursor alone, if its residues can form solids, and its carbon graphite, with no barrier": [0, 0.013, 0, 0, 0, 0, 0], "atoms from Al(CH3)3 alone, in one dose after a long exposure of the clean face": [0, 0, 0, 0.041, 0.77, 8.7, 33], "still_changing_in_the_last_cycle": "125, 175 and 225 °C", "C left in broken ligands by its first dose": [0.58, 2.0, 8.5, 10, 9.3, 8.3, 7.2], "at_300_°C_where_the_cycles_give_no_growth": {"left_on_each_nm2": {"Al*": 6.3, "Al(CH3)*": 5.5, "CH*": 3.3, "N*": 3.1}, "most_limiting_step": "The face is still slowly filling with C, of which the doses remove less than they bring."}}, "optB88-vdW": {"outcomes": {"50 °C": "no growth of Ni2Al3", "75 to 150 °C": "no growth of Ni2Al3, with solid AlN favoured", "175 to 275 °C": "no growth of Ni2Al3, with solid C favoured", "300 to 325 °C": "no growth of Ni2Al3, with solid AlN favoured", "350 °C": "no growth of Ni2Al3, with solid C favoured; the co-reactant by itself, from the clean face, goes on depositing its own metal", "375 °C": "growth, with solid C favoured; the co-reactant by itself, from the clean face, goes on depositing its own metal", "400 to 450 °C": "growth, off the film's composition, with solid AlN favoured; the co-reactant by itself, from the clean face, goes on depositing its own metal", "475 to 650 °C": "the cycles deposit an excess of the co-reactant's metal, off the film's composition, with solid AlN favoured; the co-reactant by itself, from the clean face, goes on depositing its own metal"}, "°C": [100, 150, 200, 250, 300, 350, 400], "Ni in a cycle": [0, 0, 0, 0, 0, 0, 1.2], "Al in a cycle": [0, 0, 0.0061, 0, 0, 0, 3.5], "Ni from the precursor alone, with no sink for its carbon": [0, 0, 0, 0, 0, 0.0093, 0.011], "Ni from the precursor alone, if its residues can form solids, and its carbon graphite, with no barrier": [0, 0, 0, 0, 0.0083, 0.0089, 0], "atoms from Al(CH3)3 alone, in one dose after a long exposure of the clean face": [0, 0, 0, 0, 0, 0.27, 2.4], "C left in broken ligands by its first dose": [12, 10, 9.2, 9.3, 9.0, 9.0, 9.1], "at_350_°C_where_the_cycles_give_no_growth": {"left_on_each_nm2": {"Al*": 6.5, "N*": 4.4, "CH*": 2.9, "Al(CH3)*": 2.3}, "most_limiting_step": "CH3* → CH2* + H*, in the dose and purge of Al(CH3)3. Its barrier on the bare face is 1.49 eV. Made ten times faster both ways, it raises the growth a few cycles later from 0.0004 to 0.97, the most of 8 tried that pile up no residue. Over the last 20 of 200 more cycles the mean growth is 0.76 with that haste, and 0.00068 without."}}, "RPBE": {"outcomes": {"50 to 275 °C": "no growth of Ni2Al3, with solid AlN favoured", "300 to 325 °C": "no growth of Ni2Al3, with solid AlN favoured; the co-reactant by itself, from the clean face, goes on depositing its own metal", "350 to 375 °C": "the cycles deposit an excess of the co-reactant's metal, with solid AlN favoured; the co-reactant by itself, from the clean face, goes on depositing its own metal", "400 to 550 °C": "the cycles deposit an excess of the co-reactant's metal, with solid C favoured; the co-reactant by itself, from the clean face, goes on depositing its own metal", "575 °C": "the cycles deposit an excess of the co-reactant's metal, with solid Al4C3 favoured; the co-reactant by itself, from the clean face, goes on depositing its own metal", "600 to 650 °C": "the cycles deposit an excess of the co-reactant's metal, with solid C favoured; the co-reactant by itself, from the clean face, goes on depositing its own metal"}, "°C": [100, 150, 200, 250, 300, 350, 400], "Ni in a cycle": [0, 0, 0, 0, 0, 0, 0], "Al in a cycle": [0, 0, 0, 0, 0.069, 3.4, 26], "Ni from the precursor alone, with no sink for its carbon": [0, 0, 0, 0, 0, 0, 0], "Ni from the precursor alone, if its residues can form solids, and its carbon graphite, with no barrier": [0, 0, 0, 0, 0, 0, 0], "atoms from Al(CH3)3 alone, in one dose after a long exposure of the clean face": [0, 0, 0, 0.0074, 0.31, 3.5, 3.7], "still_changing_in_the_last_cycle": "75 and 300 °C", "C left in broken ligands by its first dose": [6.5, 6.1, 5.3, 4.6, 3.0, 1.7, 1.2], "at_325_°C_where_the_cycles_give_no_growth": {"left_on_each_nm2": {"Al*": 11, "N*": 2.9, "CH*": 1.9, "Al(CH3)*": 0.76}}}, "rev-vdW-DF2, if every adsorbate crowds every other": {"50 to 350 °C": "no growth of Ni2Al3, with solid AlN favoured", "375 to 550 °C": "no growth of Ni2Al3, with solid AlN favoured; the co-reactant by itself, from the clean face, goes on depositing its own metal", "575 to 650 °C": "the cycles deposit an excess of the co-reactant's metal, with solid AlN favoured; the co-reactant by itself, from the clean face, goes on depositing its own metal"}}, "one_simulated_cycle": {"about": "Cycle 100 of rev-vdW-DF2's simulation at 375 °C, on each nm². Only the largest amounts are given.", "doses": [{"dose": "Ni(iPr-amd)2", "gases_given_off_less_taken_up": {"Ni(iPr-amd)2(g)": -0.92, "Al(iPr-amd)(CH3)2(g)": 0.2, "H2(g)": 0.1, "CH3CH(CH3)NCHCH3(g)": 0.038, "AlH2(iPr-amd)(g)": 0.02, "CH3CCH(g)": 0.013}, "left_after_its_purge": {"N*": 7.0, "Al*": 4.0, "Al(iPr-amd)*": 1.4, "CH*": 1.2, "C*": 0.59, "Al(iPr-amd)(CH3)*": 0.13}, "change_in_solids": {"Ni2Al3(s)": 0.77, "NiAl3(s)": -0.72, "Ni3Al4(s)": 0.033}}, {"dose": "Al(CH3)3", "gases_given_off_less_taken_up": {"CH3(g)": 9.1, "Al(CH3)3(g)": -6.9, "AlH(CH3)2(g)": 2.8, "H2(g)": 2.1, "Al(iPr-amd)(CH3)2(g)": 1.6, "CH3CCH(g)": 0.058, "C2H2(g)": 0.013}, "left_after_its_purge": {"N*": 7.0, "Al*": 5.7, "C*": 3.2, "Al(CH3)*": 0.77, "CH*": 0.67}, "change_in_solids": {"NiAl3(s)": 1.1, "Ni2Al3(s)": -0.52, "Al(s)": 0.028}}, {"dose": "H2", "gases_given_off_less_taken_up": {"H2(g)": -3.3, "Al(CH3)3(g)": 0.66, "CH4(g)": 0.074, "HCN(g)": 0.053, "C2H2(g)": 0.047, "CH3(g)": 0.027, "CH3CCH(g)": 0.024}, "left_after_its_purge": {"N*": 7.0, "Al*": 5.6, "CH*": 1.2, "Al(CH3)*": 0.55, "C*": 0.51}, "change_in_solids": {"NiAl3(s)": -0.21, "Ni2Al3(s)": 0.1}}]}, "simulated_window_up_to_400_°C": {"rev-vdW-DF2": "none", "r²SCAN+rVV10": "none", "optB88-vdW": "none", "RPBE": "none", "agreement": "No functional has one.", "rev-vdW-DF2, if every adsorbate crowds every other": "none"}}